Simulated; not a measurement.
{"step": "HCHO* → HCO* + H*", "face": "C49-TiSi₂(021)", "about": "Part of a network of reactions for the thermal atomic layer deposition of TiSi2 on itself. The slab was cut from the crystal at rev-vdW-DF2's lattice (a = 3.537, b = 13.585, c = 3.572 Å), and is 8.6 Å thick, with its lowest 56% of atoms held and Si outermost. In rev-vdW-DF2 it had the lowest surface energy, by only 0.1%, of 34 endings of 9 low-index faces that aren't polar, each in its smallest cell, at chemical potentials midway between those of the film's equilibria with its two neighbouring solids. In rev-vdW-DF2's tests of this slab with Cl, CO and an adatom, a finer k-mesh than the energies' moved an energy of adsorption by up to 0.010 eV (0.7%), a wider cell (where the site was the same) by 0.01 eV (0.8%), and more held layers by 0.04 eV (3.3%), where the percentages are of those energies' mean size. By rev-vdW-DF2's static energies this ending would take up more Si even at the film's Si-poor limit, so a lone fragment here binds to a face that would probably be partly covered. The solid TiSi2 of a cycle's reactions is the usual form, against which this one's static energy is -0.015 eV an atom in rev-vdW-DF2. The film is taken to be this form of the crystal, though it may grow in another, or be amorphous.", "method": "Plane-wave PAW DFT in our DFT code. rev-vdW-DF2 made the structures and vibrations, from starts that learned potentials proposed, and r²SCAN+rVV10, optB88-vdW and RPBE are single points on those structures. optB88-vdW is close kin to rev-vdW-DF2, so their agreement shows little, and RPBE has no dispersion, so it binds large fragments too weakly. A star marks what is adsorbed. Each fragment is alone in its cell on a clean face, where a film that grows is crowded and rough. Energies are electronic, with no zero-point energy unless they say so. The slab is Ti30Si60, with its lowest 50 atoms held, in a cell of 1.36 nm² by 25 Å, with a dipole correction. Its k-mesh is 2×2 shifted for structures and 3×3 for energies, which are extrapolated from a Gaussian smearing of 0.2 eV. Each energy had a search for lower electronic states. rev-vdW-DF2's also tested for a magnet, and the other methods have spin only where it found one. Wavenumbers are with the slab held still, so by the reduced mass the stretch of a bond to one of its atoms is too low, by up to about half where that atom is much the lighter. Reactants and products are each at their lowest found, and apart, from runs that aren't among those timed here. Free molecules and solids were relaxed in rev-vdW-DF2 too, in cells and meshes of their own, and each method has one cutoff for them and the slab. Atoms count as bonded within 1.22 times the sum of their covalent radii plus 0.1 Å, and hollows of different stacking aren't told apart.", "search": "The learned potential PET-MAD began 18 scans and 40 guesses with the bonds half made, and refined the lowest, which it also tried at 24 other places. Another learned potential climbed from 32 copies of the lowest tops. DFT tried 3 of the lowest paths, and a lower one may exist. Moves between sites and conformers are taken to be faster than the step. One calculator jumped between all these structures, which is the likely cause of any warning on its trajectory's energy.", "known_errors": ["Against 15 barriers of small molecules on Ru, Rh, Ir and NiAl, derived from measurements (three are those of functionals that match molecular beams, one of them RPBE), the mean absolute error was 0.41 eV (46% of the mean size) in rev-vdW-DF2, 0.50 (55%) in r²SCAN+rVV10, 0.35 (39%) in optB88-vdW and 0.16 (18%) in RPBE. On average rev-vdW-DF2 put the 7 from the gas 0.56 eV (77%) too low, the 5 splittings on the surface 0.29 eV (31%) too low and the 3 recombinations 0.28 eV (22%) too high. In rev-vdW-DF2, 29 differences between them of over 0.2 eV (0.87 on average) were 58% off, and 86% had the right sign. So rev-vdW-DF2 missed our pass mark (0.2 eV and 25%, with differences under 50% off and 85% right in sign). RPBE met it. Trends between faces are barely tested. No measured case had a halogen, a precursor or a large ligand, or was on Mo or a silicide.", "A random 162 steps were searched again on PET-MAD alone, about three times as hard and from another seed. In rev-vdW-DF2 its top was over 0.1 eV lower (about 14% of a typical barrier) in 24, and that much higher in 11. Only 10 of the lower ones were converged saddles that lead to the products, and those were at most 0.5 eV lower.", "As a test of the program alone, VASP made r²SCAN+rVV10 single points on the same structures for 1099 steps of smaller fragments without spin. Its barriers differed from our DFT code's by a mean 0.004 eV (0.6% of their mean size), and by at most 0.03."], "outcome": "The top is a saddle that was converged on DFT's forces, with a negative curvature along its mode. DFT relaxations from its two sides gave the structures before and after it. Those could stop at 0.05 eV/Å, so either may be a shelf and no true minimum.", "top_above_the_reactants_eV": {"rev-vdW-DF2": 1.08, "r²SCAN+rVV10": 1.22, "optB88-vdW": 1.18, "RPBE": 1.14, "range": "0.14 eV, 12% of their mean size (0.14 eV without RPBE)"}, "top_above_the_free_molecule_eV": {"rev-vdW-DF2": -0.83, "r²SCAN+rVV10": -0.89, "optB88-vdW": -0.78, "RPBE": 0.01, "range": "0.90 eV, 143% of their mean size (0.11 eV without RPBE)", "signs": "too near zero to tell"}, "reaction_energy_eV": {"rev-vdW-DF2": 0.42, "r²SCAN+rVV10": 0.44, "optB88-vdW": 0.48, "RPBE": 0.37, "range": "0.11 eV, 26% of their mean size (0.06 eV without RPBE)", "signs": "agree"}, "rates": {"about": "By transition-state theory, at kT/h over the highest in free energy of the top and the two sides, with no tunnelling, diffusion or count of equivalent paths. Where two fragments meet, a constant is per site, and is to be multiplied by both coverages. The adsorbate's atoms vibrate harmonically on a rigid slab, with imaginary modes and those under 50 cm⁻¹ raised to that, which understates the entropy of what is loosely bound.", "°C": [200, 300, 400], "forward": {"rev-vdW-DF2_zero_point_change_to_the_top_eV": -0.17, "rev-vdW-DF2_prefactor_over_the_top_at_300_°C_per_s": "9.0e+12", "log10_rate_constant_per_s": {"rev-vdW-DF2": [3.2, 5.0, 6.2], "r²SCAN+rVV10": [1.7, 3.7, 5.1], "optB88-vdW": [2.2, 4.1, 5.5], "RPBE": [2.6, 4.4, 5.7], "range": [1.5, 1.3, 1.1], "range_without_RPBE": [1.5, 1.3, 1.1]}}, "backward": {"rev-vdW-DF2_zero_point_change_to_the_top_eV": -0.03, "rev-vdW-DF2_prefactor_over_the_top_at_300_°C_per_s": "3.6e+12", "log10_rate_constant_per_s": {"rev-vdW-DF2": [5.9, 7.0, 7.9], "r²SCAN+rVV10": [4.5, 5.9, 6.9], "optB88-vdW": [5.5, 6.7, 7.6], "RPBE": [4.7, 6.0, 7.0], "range": [1.4, 1.1, 1.0], "range_without_RPBE": [1.4, 1.1, 1.0]}}, "from_the_gas": {"about": "Of an ideal gas that is trapped at every collision, and then either leaves or takes this step, on 15 sites a nm².", "collisions_per_site_and_s_at_10_Pa": [15000.0, 13000.0, 12000.0], "log10_chance_per_collision": {"rev-vdW-DF2": [0.0, 0.0, 0.0], "r²SCAN+rVV10": [0.0, 0.0, 0.0], "optB88-vdW": [0.0, 0.0, 0.0], "RPBE": [-4.0, -4.0, -4.0], "range": [4.0, 4.0, 4.0], "range_without_RPBE": [0.0, 0.0, 0.0]}}}, "in_rev-vdW-DF2": {"apart": {"HCHO*": "C to 1 Si; O to 2 Ti", "HCO*": "C to 1 Si; O to 1 Ti", "H*": "H to 1 Si"}, "along_the_path": {"before": {"eV_against_the_top_on_the_structures_mesh": -1.05, "parting_C1–H3_Å": 1.1, "bonded": "C to 1 Si; O to 2 Ti"}, "top": {"eV_against_the_top_on_the_structures_mesh": 0.0, "parting_C1–H3_Å": 1.59, "bonded": "C to 1 Si and 1 Ti; H to 1 Ti; O to 1 Ti"}, "after": {"eV_against_the_top_on_the_structures_mesh": -0.38, "parting_C1–H3_Å": 2.59, "bonded": "C to 1 Si and 1 Ti; H to 1 Si and 1 Ti; O to 1 Ti"}}, "at_the_top": {"bonds_to_the_slab_Å": {"C1–Si(s)": [1.93], "C1–Ti(s)": [2.44], "H3–Ti(s)": [1.86], "O4–Ti(s)": [1.94]}, "own_bonds_Å": {"C1–H2": 1.1, "C1–O4": 1.35}, "bader_charge_e": -1.44, "bader_charges_e": {"C1": -0.2, "H2": 0.05, "H3": -0.2, "O4": -1.09}, "work_function_eV": {"clean": 4.95, "with_it": 4.84}, "d_band_centre_of_the_bonded_atoms_when_clean_eV": 1.01, "largest_move_of_a_slab_atom_Å": 0.47, "wavenumbers_cm-1": "1005i 190 257 357 404 552 816 971 1040 1225 1435 2915", "structure_Å": "C1 0.00 0.00 0.92; H2 -0.32 0.27 1.95; H3 -1.51 -0.31 0.52; O4 0.54 -1.24 0.82; Ti(s) -1.28 0.70 -1.03; Si(s) 1.21 1.26 0.10; Ti(s) 1.32 -1.67 -0.90"}}, "notes": ["No barrier was sought between the gas and its adsorbed state."], "notes_on_the_results": {"doubts": ["HCHO* moves an atom of the slab by 1.04 Å, so it doesn't simply lie on the face as that was cut."]}, "run_times": ["a search for a fragment's poses with the learned potential PET-MAD (94 atoms): 217 s on 16 vCPUs (AMD EPYC).", "a search for a step's saddles with the learned potential PET-MAD (94 atoms): 651 s on 16 vCPUs (Intel Xeon).", "rev-vdW-DF2 search for a saddle and its ends in our DFT code, with the learned potential PET-MAD choosing the steps (94 atoms): 1,206 s on 16 vCPUs (AMD EPYC).", "rev-vdW-DF2 relaxation of a slab in our DFT code (90 atoms): 52 s on 16 vCPUs (Intel Xeon).", "rev-vdW-DF2 single point on a slab in our DFT code, with a search for lower electronic states, 3 runs (90 to 94 atoms): 31 to 320 s each on 16 vCPUs (AMD EPYC, Intel Xeon).", "r²SCAN+rVV10 single point on a slab in our DFT code, with a search for lower electronic states, 2 runs (90 to 94 atoms): 119 to 234 s each on 16 vCPUs (AMD EPYC, Intel Xeon).", "optB88-vdW single point on a slab in our DFT code, with a search for lower electronic states, 2 runs (90 to 94 atoms): 33 to 97 s each on 16 vCPUs (AMD EPYC, Intel Xeon).", "RPBE single point on a slab in our DFT code, with a search for lower electronic states, 2 runs (90 to 94 atoms): 44 to 144 s each on 16 vCPUs (AMD EPYC, Intel Xeon).", "searches for saddles and their ends with a learned potential, and not DFT (94 atoms): 30 s on one shared H100.", "rev-vdW-DF2 force constants of an adsorbate by finite differences in our DFT code (94 atoms): 332 s on 16 vCPUs (AMD EPYC)."]}